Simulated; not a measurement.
{"formula": "Sr2YCu2CoO7", "space_group": "Ima2", "property": "dielectric response", "method": {"name": "r²SCAN+U (U = 2.3 eV on Co) finite displacements for the vibrations and the Born charges, by forces and Berry phases, and HSE06 perturbation theory for the electronic permittivity, at 0 K, in its magnetic order", "program": "dft", "known_error": "In our tests of this method on magnetic insulators in which HSE06 gave a value, most of them with a U, the electronic permittivity was typically 5% from the measured one (12 crystals, whose mean errors reached 10%), and the static one typically 7% (15, many measured at room temperature, whose mean errors reached 21%)."}, "notes": ["Perturbation theory here doesn't take r²SCAN with spin, so the electronic permittivity is HSE06's, on the same structure.", "The indices and the reflectance, at normal incidence, hold well below the gap and above the vibrations, and the polarisability is by Clausius and Mossotti's relation. A single permittivity is a mean over directions, and the single index and the reflectance follow from the mean electronic permittivity. The principal indices are listed lowest first, and the birefringence is their spread.", "Tensors have x along a and y in the plane of a and b, and a Born tensor is that of the atom at its site's listed position, with a row for each direction of the field. An element's sites are numbered in the structure's order.", "The listed frequencies are harmonic, at Γ and transverse, with each degenerate set given once. Stability away from Γ wasn't calculated.", "The static permittivity is for a cell that keeps its shape, so it leaves out any part from a piezoelectric strain.", "The remaining notes are on the crystal's structure and ground state.", "r²SCAN binds monovalent Cu in oxides too weakly against divalent Cu and the metal, by about 0.1 eV for each Cu atom in our test against measurement. So it makes Cu₂O unstable against CuO and Cu, though the real one is stable.", "r²SCAN+U can choose the wrong magnetic order, or give one to a crystal that really has none."], "caution": "Some of these results are doubtful; see the notes after them.", "structure": {"cell": {"a": 22.829, "b": 5.439, "c": 5.384}, "sites": [["Sr", "8c", 0.1514, 0.0094, 0], ["Y", "4a", 0, 0, 0.0011], ["Cu", "8c", 0.0716, 0.5001, 0.0016], ["Co", "4b", 0.25, 0.5609, 0.9625], ["O", "4b", 0.25, 0.6146, 0.6078], ["O", "8c", 0.062, 0.2466, 0.2484], ["O", "8c", 0.0647, 0.7475, 0.2543], ["O", "8c", 0.1745, 0.0335, 0.516]], "relaxed_in": "r²SCAN+U (U = 2.3 eV on Co)", "starting_structure": "a calculated one from the Materials Project"}, "values": {"static_permittivity": 15.1, "electronic_permittivity": 4.5, "ionic_permittivity": 10.6, "refractive_index": 2.12, "principal_refractive_indices": [2.097, 2.13, 2.139], "birefringence": 0.042, "reflectance_below_the_gap": 0.129, "electronic_polarisability_Å3_per_formula_unit": 21.5, "static_permittivity_tensor": [[15.3, 0, 0], [0, 14.0, 0], [0, 0, 16.1]], "electronic_permittivity_tensor": [[4.4, 0, 0], [0, 4.54, 0], [0, 0, 4.58]], "born_charges_e": [{"site": "Sr", "mean": 2.56, "tensor": [[2.75, 0.04, 0.05], [-0.18, 2.51, -0.02], [0.21, -0.08, 2.43]]}, {"site": "Y", "mean": 3.96, "tensor": [[4.16, 0.06, 0], [0.03, 3.88, 0], [0, 0, 3.85]]}, {"site": "Cu", "mean": 1.95, "tensor": [[1.13, -0.02, 0.02], [0.16, 2.4, 0.02], [0.01, -0.02, 2.31]]}, {"site": "Co", "mean": 2.62, "tensor": [[3.69, 0, 0], [0, 1.94, -0.16], [0, 0.17, 2.22]]}, {"site": "O1", "mean": -1.99, "tensor": [[-1.6, 0, 0], [0, -1.96, 0.41], [0, 0.39, -2.39]]}, {"site": "O2", "mean": -2.33, "tensor": [[-1.92, -0.02, -0.01], [-0.01, -2.62, 0.51], [-0.03, 0.46, -2.45]]}, {"site": "O3", "mean": -2.23, "tensor": [[-1.85, 0, 0.02], [-0.02, -2.39, -0.42], [0, -0.51, -2.44]]}, {"site": "O4", "mean": -2.25, "tensor": [[-3.24, 0.49, 0.28], [0.7, -1.83, -0.09], [0.17, -0.01, -1.68]]}], "infrared_active_frequencies_cm-1": [76, 82, 84, 85, 108, 116, 122, 123, 123, 134, 140, 142, 143, 154, 155, 160, 170, 174, 180, 182, 190, 192, 200, 206, 217, 225, 230, 240, 243, 259, 299, 299, 309, 313, 313, 327, 330, 335, 341, 349, 349, 370, 398, 432, 439, 452, 460, 465, 490, 541, 608, 609, 613, 621, 634, 639, 650], "permittivity_that_each_adds": [0.06, 0.22, 0.0, 0.01, 0.67, 0.13, 0.0, 0.05, 0.54, 0.0, 0.01, 0.11, 0.01, 0.2, 0.05, 0.45, 0.1, 0.46, 0.89, 1.14, 0.28, 0.0, 0.01, 0.06, 0.87, 0.01, 0.0, 0.35, 0.04, 0.36, 0.0, 0.0, 0.14, 0.0, 0.0, 0.58, 0.02, 0.4, 0.61, 0.14, 0.59, 0.01, 0.13, 0.0, 0.0, 0.0, 0.0, 0.0, 0.12, 0.08, 0.0, 0.08, 0.26, 0.16, 0.0, 0.0, 0.21], "other_optical_frequencies_cm-1": [80, 122, 127, 142, 145, 164, 169, 191, 230, 249, 310, 331, 376, 414, 515, 574, 613, 639], "highest_polar_longitudinal_frequency_cm-1": 717}, "ground_state": {"method": "r²SCAN+U", "program": "dft", "energy_above_hull_meV_per_atom": 9, "magnetic_order": "antiferromagnetic"}, "notes_on_the_results": {"notes": ["Of the 10.6 that the ions add to the mean permittivity, 1.14 comes from the vibration at 182 cm⁻¹ (kinetic energy 67% O, 12% Sr and 10% Co), 0.89 from that at 180 cm⁻¹ (49% Y, 34% Cu and 14% O) and 0.87 from that at 217 cm⁻¹ (58% O and 20% Sr). The lowest vibration that adds 0.1 or more is at 82 cm⁻¹ (64% O and 18% Y), and adds 0.22. The polar vibrations' mean frequency, weighted by what each adds and taken over inverse squares, is 181 cm⁻¹.", "The lowest optical vibration's kinetic energy is 81% Sr and 13% Cu, and the highest one's 73% O and 26% Co.", "Where the gap without exact exchange is narrow or closed, as it is here, HSE06's electronic permittivity can be far off.", "Whether it has a gap depends on its magnetic state, since it is a metal in at least one other that was tried.", "For comparison, the crystal was relaxed again and calculated wholly in PBEsol, with a U of 3.32 eV on Co and 7 eV on Cu. Its volume there is 0.7% smaller. Its gap on the k-mesh is then 0.64 eV. That gives a mean electronic permittivity of 6.34 and a static one of 18.6, with the lowest vibration at 70 cm⁻¹. That relaxation, and any run in PBEsol with phonons or Berry phases, count in this record's times, but not in its values.", "The remaining notes are on the crystal's structure and ground state.", "The crystal has moments on Cu, which has no U, and in our tests on such compounds the gap in r²SCAN+U was typically a third of HSE06's."]}, "run_times": {"this_property": ["r²SCAN+U finite-difference Γ-point phonons with their ground state (26 atoms, 64 k-points, spin-polarised): 32 min on 16 vCPUs (Intel Xeon).", "r²SCAN+U single point with Berry-phase polarisation, 42 runs (26 atoms, 7×7×7 k-mesh, spin-polarised): 2.0 to 4.7 min each on 16 vCPUs (AMD EPYC), summing to 2.4 h.", "HSE06 single point (26 atoms, 25 k-points, spin-polarised): 12 min on 16 vCPUs (AMD EPYC).", "HSE06 DFPT permittivity and Born charges with their ground state (26 atoms, 25 k-points, further k-points of its own for the field's response, spin-polarised): 16 min on 32 vCPUs (AMD EPYC).", "PBEsol+U single point, 2 runs (26 atoms, 25 k-points, spin-polarised): 38 to 42 s each on 4 vCPUs (AMD EPYC).", "PBEsol+U single point, 2 runs (26 atoms, spin-polarised): 46 s (147 k-points) and 69 s (192 k-points) on 16 vCPUs (AMD EPYC).", "PBEsol+U search for the lowest filling of the orbitals (26 atoms, 9 k-points, spin-polarised, light settings): 86 s on 4 vCPUs (AMD EPYC).", "PBEsol+U relaxation (26 atoms, 64 k-points, spin-polarised, 7 steps): 64 s on 16 vCPUs (AMD EPYC).", "PBEsol+U single point with band energies, 2 runs (26 atoms, 147 k-points, spin-polarised): 64 s (bands at 31 k-points) and 2.0 min (bands at 154 k-points) on 16 vCPUs (AMD EPYC).", "PBEsol+U DFPT Γ-point phonons, permittivity and Born charges with their ground state (26 atoms, 147 k-points, further k-points of its own for the field's response, spin-polarised): 22 min on 16 vCPUs (AMD EPYC).", "Together these used 67 vCPU-hours."]}}